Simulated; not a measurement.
{"title": "N₂(g) → N₂*, at the two atoms of one dimer (bare Si and bare Si) on otherwise H-covered 3C-SiC(001)-2×1", "sort": "addition to dangling bonds", "process": "epitaxy on 3C-SiC from the vapour, or its doping, pretreatment or contamination", "equation": "N₂(g) → N₂*", "surface": "H-covered 3C-SiC(001)-2×1: rows of dimers, eight to a cell, on the face that ends in Si. Each dangling bond bears H, except at the reacting site. The site is the two atoms of one dimer (Si and Si), which are bare. What it costs to uncover a site isn't counted. In the equation, * marks a group on the surface.", "molecules": ["nitrogen"], "series": [{"series": "addition to dangling bonds, as the reaction changes (crystal: 3C-SiC; face: (001)-2×1; cover of the other sites: H; at the two atoms of one dimer (bare Si and bare Si))", "what_changes": "the reaction", "here": "N₂(g) → N₂*"}], "method": {"slab": "The slab has 7 atomic layers, and was built at the bulk's r²SCAN+rVV10 lattice constants. Its lowest two layers are held, as is the underside's ending of H on dimers. The top's reconstruction and cover were chosen, and weren't tested against others. For this record DFT relaxed all but the 48 held atoms of the slab's 142 (Si₆₄C₄₈H₃₀), in a periodic cell of 12.31 by 12.31 Å at 90° (1.52 nm²) that is 25 Å high.", "dft": "Plane-wave PAW DFT in our DFT code, with a cutoff of 510 eV (around which the plane waves fade out), a 2×2 mesh of k-points shifted from Γ by 0.5 and 0.5 of a step, Gaussian smearing of 0.02 eV and a dipole correction. Each gas is one molecule in a box, at the same cutoff. Structures were converged on r²SCAN+rVV10's own forces, to 0.03 eV/Å unless a doubt says otherwise, by our optimiser, in which a learned potential only chooses the next point. Each energy is then a single point with a search for lower electronic states, magnetic ones included. The values in HSE06-D3(BJ), rev-vdW-DF2 and RPBE are such single points on r²SCAN+rVV10's structures, and not those methods' own minima or saddles. RPBE has no dispersion term, so can put a state that dispersion binds, as it does a large adsorbed molecule, far too high.", "search": "Paths were searched with the potential PET-MAD (PET-MAD-S 1.6, learned from r²SCAN without spin), with D3(BJ) added. From 1 choice of reacting atoms it relaxed 95 poses with the bonds half made, tried to climb from 1 of them to saddles, and drove the bonds from 26 other starts, and found 23 paths, repeats included. One of the lowest paths was then tried in DFT. A lower path, or another reaction altogether, may exist. Any barrier between the gas and the path's start wasn't searched for in DFT.", "zero_point_terms": "They are harmonic, from the vibrations of 10 atoms at and around the reacting bonds, with all the others held. Each is for r²SCAN+rVV10's own states, and needn't suit a method whose value is between others."}, "known_errors": ["This sort of step missed our check against measurements. Against the measured activation energy of acetylene's sticking on Si(001), with zero-point terms added and the lowest of our mechanisms, r²SCAN+rVV10 was 0.50 eV too low (311% of its size). On the same structures the error was 0.48 eV (302%) in HSE06-D3(BJ), 0.41 eV (255%) in rev-vdW-DF2, 0.01 eV (6%) in RPBE. An apparent activation energy of sticking is only a rough measure of the saddle's energy from the gas.", "In 94 random steps of this kind, a second search with two to four times the tries found a path more than 0.1 eV lower, or one with no barrier, in 6, where barriers averaged 1.0 eV. Six slower ones hadn't ended, and neither search can find a mechanism that wasn't among its routes.", "On our structures, mostly of non-metals, VASP's single points repeated 133 of r²SCAN+rVV10's barriers to 0.008 eV on average (1% of their mean size), and 159 reaction energies to 0.012 eV (1%). A finer k-mesh moved such values by under 0.01 eV on average (under 1%), and by 0.17 eV at most.", "Energies are electronic ones, extrapolated to no smearing, with no zero-point, thermal or entropy terms and no spin–orbit coupling. They hold for this slab and coverage, and the slab's size wasn't varied for this case."], "reacting_bonds": {"site_and_mechanism": "one N atom bonds to each site", "bonds_to_form": ["N143–Si11", "N144–Si12"]}, "outcome": "No saddle was found. The path rose to a shallow minimum 0.67 eV above its start. So as far as it was followed, the step needs only the rise to the path's end.", "values": [{"quantity": "rise with no saddle", "definition": "The energy of the path's end less that of the path's start. r²SCAN+rVV10 found no saddle on the way. The other methods didn't test for one.", "eV": {"r²SCAN+rVV10": 0.67, "HSE06-D3(BJ)": 0.6, "rev-vdW-DF2": 0.69, "RPBE": 0.71}, "agreement": "The slab's 3 methods with dispersion span 0.09 eV, or 13% of r²SCAN+rVV10's value.", "zero_point_term_to_add_eV": {"r²SCAN+rVV10": 0.01}}, {"quantity": "largest rise", "definition": "Each method's own largest rise from one state to a later one, between the reactants and the products, among the states that it calculated. In r²SCAN+rVV10 it's from the path's start to the path's end.", "eV": {"r²SCAN+rVV10": 0.67, "HSE06-D3(BJ)": 0.6, "rev-vdW-DF2": 0.69, "RPBE": 0.9}, "agreement": "The slab's 3 methods with dispersion span 0.09 eV, or 13% of r²SCAN+rVV10's value.", "zero_point_term_to_add_eV": {"r²SCAN+rVV10": 0.01}}, {"quantity": "adsorption energy, with a bond of the step's already formed", "definition": "The energy of the path's start less that of the reactants apart. In that state Si12–N144 formed already, so the step has begun. Only places near the reacting sites were searched.", "eV": {"r²SCAN+rVV10": -0.27, "HSE06-D3(BJ)": -0.23, "rev-vdW-DF2": -0.22, "RPBE": 0.19}, "agreement": "The slab's 3 methods with dispersion agree on the sign, and span 0.05 eV, or 19% of r²SCAN+rVV10's value. RPBE, without dispersion, has the opposite sign to r²SCAN+rVV10.", "zero_point_term_to_add_eV": {"r²SCAN+rVV10": 0.06}}, {"quantity": "reaction energy", "definition": "The energy of the path's end less that of the reactants apart. It's negative where the step releases energy. The product is the minimum in which this path ends, and may not be the lowest.", "eV": {"r²SCAN+rVV10": 0.4, "HSE06-D3(BJ)": 0.36, "rev-vdW-DF2": 0.47, "RPBE": 0.9}, "agreement": "The slab's 3 methods with dispersion agree on the sign, and span 0.11 eV, or 27% of r²SCAN+rVV10's value. RPBE, without dispersion, has the same sign as r²SCAN+rVV10.", "zero_point_term_to_add_eV": {"r²SCAN+rVV10": 0.07}}], "notes": ["HSE06-D3(BJ)'s values are less sure, since the program warned of the surface before the step and the path's start (dispersion reference change)."], "states": {"about": "All of these are r²SCAN+rVV10's, unless a key names another method. An atom's number is its place in the cell, and a bonded neighbour is any atom within about 1.3 times the sum of the covalent radii, which at a saddle can be a mere contact. Energies count from the surface before the step, with any arriving gas far away. Stiff vibrations are the harmonic ones above 1300 cm⁻¹, of the atoms around the reacting bonds alone. Bader's charges are left out where their basins were doubtful, and on a slab with covalent bonds between like atoms, where their signs can mislead. Löwdin's are on another scale, and are too positive by the electrons that their orbitals miss, as their mean shows. A slab's gap and edges are those of the whole thin slab at its k-points, surface states and underside included, so they aren't the material's own. Those points omit Γ, so they can overstate even the slab's gap, and serve only to compare states. Where a molecule has no bound empty level, its LUMO is a state of its box. The dipole is the whole cell's, and is positive where its positive end is on top.", "in_order": [{"state": "the surface before the step", "is": "a minimum", "bonded_neighbours_Å": {"Si11": "C23 1.99, C27 1.99, Si12 2.37", "Si12": "C24 1.83, C28 1.83, Si11 2.37"}, "loewdin_charges_e": {"Si11": 0.19, "Si12": 0.81, "mean of all atoms": 0.04}, "gap_eV": {"r²SCAN+rVV10": 1.06, "HSE06-D3(BJ)": 1.6}, "band_edges_from_the_vacuum_eV": {"r²SCAN+rVV10": {"highest_filled": -4.86, "lowest_empty": -3.8}, "HSE06-D3(BJ)": {"highest_filled": -5.11, "lowest_empty": -3.51}}, "dipole_e_Å": 0.04}, {"state": "the arriving gas", "is": "a molecule of N₂", "stiff_vibrations_per_cm": [2432], "bonded_neighbours_Å": {"N143": "N144 1.09", "N144": "N143 1.09"}, "loewdin_charges_e": {"N143": 0.1, "N144": 0.1, "mean of all atoms": 0.1}, "homo_lumo_gap_eV": {"r²SCAN+rVV10": 9.16, "HSE06-D3(BJ)": 10.84}}, {"state": "the path's start", "is": "a minimum", "energy_eV": -0.27, "lengths_Å": {"N143–Si11": 4.05, "N144–Si12": 1.92}, "stiff_vibrations_per_cm": [2209], "bonded_neighbours_Å": {"Si11": "C27 1.98, C23 1.98, Si12 2.43", "Si12": "C24 1.84, C28 1.84, N144 1.92, Si11 2.43", "N143": "N144 1.11", "N144": "N143 1.11, Si12 1.92"}, "loewdin_charges_e": {"Si11": 0.18, "Si12": 0.83, "N143": 0.17, "N144": 0.1, "mean of all atoms": 0.04}, "gap_eV": {"r²SCAN+rVV10": 0.92, "HSE06-D3(BJ)": 1.58}, "dipole_e_Å": 0.15}, {"state": "the path's end", "is": "a minimum", "energy_eV": 0.4, "lengths_Å": {"N143–Si11": 2.0, "N144–Si12": 1.98}, "stiff_vibrations_per_cm": [1498], "bonded_neighbours_Å": {"Si11": "C23 1.87, C27 1.87, N143 2.00, Si12 2.27", "Si12": "C28 1.87, C24 1.87, N144 1.98, Si11 2.27", "N143": "N144 1.23, Si11 2.00", "N144": "N143 1.23, Si12 1.98"}, "loewdin_charges_e": {"Si11": 0.76, "Si12": 0.78, "N143": -0.18, "N144": -0.19, "mean of all atoms": 0.04}, "gap_eV": {"r²SCAN+rVV10": 1.71, "HSE06-D3(BJ)": 2.36}, "dipole_e_Å": -0.17}]}, "structures": {"about": "Positions in Å of the reacting groups and the atoms that hold them, with the vacuum along +z. The slab is periodic in its plane, so two bonded atoms may be printed a cell apart. The minima and saddles are r²SCAN+rVV10's.", "the path's start": "Si11 6.31 6.16 14.00; Si12 8.71 6.16 13.62; C23 6.18 4.61 12.76; C24 9.22 4.60 12.77; C27 6.18 7.70 12.76; C28 9.22 7.71 12.77; N143 9.51 6.16 16.48; N144 9.46 6.16 15.38", "the path's end": "Si11 6.56 6.16 13.69; Si12 8.83 6.16 13.68; C23 6.13 4.58 12.77; C24 9.25 4.58 12.77; C27 6.13 7.73 12.77; C28 9.25 7.73 12.77; N143 7.10 6.16 15.62; N144 8.33 6.16 15.60"}, "run_times": ["relaxations with the learned potential PET-MAD and D3(BJ) (142 atoms): 204 s on 8 vCPUs (AMD EPYC).", "search for the step's paths with the learned potential PET-MAD and D3(BJ) (144 atoms): 3,423 s on 16 vCPUs (Intel Xeon).", "r²SCAN+rVV10 relaxation in our DFT code, with the learned potential PET-MAD choosing the steps, 3 runs (142 to 144 atoms): 81 to 310 s each on 16 vCPUs (AMD EPYC, Intel Xeon).", "r²SCAN+rVV10 single point in our DFT code, with a search for lower electronic states, 5 runs (142 to 144 atoms): 165 to 403 s each on 16 vCPUs (AMD EPYC, Intel Xeon, Intel Xeon 6975P-C).", "r²SCAN+rVV10 relaxation of a molecule in our DFT code, with the learned potential PET-MAD choosing the steps (2 atoms): 23 s on 8 vCPUs (AMD EPYC).", "r²SCAN+rVV10 single point of a molecule in our DFT code, with a search for lower electronic states (2 atoms): 21 s on 8 vCPUs (AMD EPYC).", "r²SCAN+rVV10 search for saddles and their ends in our DFT code, with the learned potential PET-MAD choosing the steps (144 atoms): 918 s on 16 vCPUs (Intel Xeon).", "rev-vdW-DF2 single point of a molecule in our DFT code, with a search for lower electronic states (2 atoms): 19 s on 8 vCPUs (AMD EPYC).", "RPBE single point of a molecule in our DFT code, with a search for lower electronic states (2 atoms): 11 s on 8 vCPUs (AMD EPYC).", "HSE06-D3(BJ) single point of a molecule in our DFT code, with a search for lower electronic states (2 atoms): 18 s on 8 vCPUs (AMD EPYC).", "rev-vdW-DF2 single point in our DFT code, with a search for lower electronic states (142 atoms): 104 s on 16 vCPUs (AMD EPYC).", "RPBE single point in our DFT code, with a search for lower electronic states (142 atoms): 100 s on 16 vCPUs (AMD EPYC).", "HSE06-D3(BJ) single point in our DFT code, with a search for lower electronic states (142 atoms): 22 s on one H100.", "rev-vdW-DF2 single points on 2 structures in our DFT code, with a search for lower electronic states (144 atoms): 508 s on 16 vCPUs (Intel Xeon).", "RPBE single points on 2 structures in our DFT code, with a search for lower electronic states (144 atoms): 609 s on 16 vCPUs (Intel Xeon).", "HSE06-D3(BJ) single points on 2 structures in our DFT code, with a search for lower electronic states (144 atoms): 74 s on one H100.", "r²SCAN+rVV10 force constants by finite differences in our DFT code, 3 runs (142 to 144 atoms): 670 to 948 s each on 16 vCPUs (AMD EPYC).", "r²SCAN+rVV10 force constants by finite differences in our DFT code (2 atoms): 45 s on 8 vCPUs (AMD EPYC)."]}